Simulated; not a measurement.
{"formula": "CaMg2Bi2", "space_group": "P-3m1", "property": "the band gap in the modified Becke–Johnson potential, a semilocal stand-in for a hybrid", "method": {"name": "the mBJ potential, starting from the crystal as relaxed in r²SCAN+rVV10", "program": "VASP 6.6.1", "run_in": "mBJ", "in_general": "Tran and Blaha's potential (2009) is made for gaps. It is self-consistent on the ground state's structure and magnetic order, without spin–orbit coupling. In our tests against measured gaps, it erred by 0.2 eV without bias for 29 common s–p semiconductors, where r²SCAN was 0.55 too low. mBJ averaged 0.7 too low for wide-gap insulators, 0.4 for empty d shells and 1.3 for copper(I). Open d shells can be far off. VASP gives the potential and its levels, and our own scripts find the band edges.", "caveats": ["The authors of mBJ fitted its two parameters to the measured band gaps of 23 solids, and this crystal may have been among them."]}, "structure": {"cell": {"a": 4.735, "c": 7.652}, "sites": [["Ca", "1a", 0, 0, 0], ["Mg", "2d", "1/3", "2/3", 0.3715], ["Bi", "2d", "1/3", "2/3", 0.7591]], "relaxed_in": "r²SCAN+rVV10", "starting_structure": "a measured one from the Crystallography Open Database"}, "values": {"band_gap_in_mBJ_in_eV": 1.2, "excess_of_the_least_direct_gap_over_the_band_gap_in_mBJ_in_eV": 0.1}, "notes_on_the_results": {"notes": ["Band gap in mBJ, by VASP, on the structure that r²SCAN+rVV10 gave: 1.20 eV, indirect, from Γ to M. The least direct gap is 1.30 eV, at Γ.", "The potential's strength c, which follows from the cell's mean of |∇ρ|/ρ, is 1.15. Becke and Johnson's own potential has c = 1.", "Band gap in r²SCAN+rVV10 itself, by our DFT code in the ground state: 1.05 eV, indirect, from Γ to M."]}, "run_times": {"this_calculation": ["VASP, mBJ ground state and band-edge search (5 atoms, 75 k-points): 85 s on 16 vCPUs (AMD EPYC)."]}}